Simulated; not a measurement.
{"formula": "Pd3P2S8", "space_group": "P-3m1", "property": "dielectric response", "method": {"name": "r²SCAN perturbation theory for the field, and r²SCAN+rVV10 finite displacements for the vibrations, at 0 K", "program": "dft", "known_error": "In our tests against measurements, in r²SCAN, electronic permittivities over 5, in transition metals' compounds, were typically 16% too high (12 crystals), and static ones under 20 in those compounds were 13% off (10, mostly measured at room temperature)."}, "notes": ["The indices and the reflectance, at normal incidence, hold well below the gap and above the vibrations, and the polarisability is by Clausius and Mossotti's relation. A single permittivity is a mean over directions, and the single index and the reflectance follow from the mean electronic permittivity. The principal indices are listed lowest first, and the birefringence is their spread.", "Tensors have x along a and y in the plane of a and b, and a Born tensor is that of the atom at its site's listed position, with a row for each direction of the field. An element's sites are numbered in the structure's order.", "The listed frequencies are harmonic, at Γ and transverse, with each degenerate set given once. Stability away from Γ wasn't calculated.", "The remaining notes are on the crystal's structure and ground state.", "The gap in r²SCAN+rVV10 is typically 20 to 30% too narrow, by our tests."], "values": {"static_permittivity": 7.27, "electronic_permittivity": 6.45, "ionic_permittivity": 0.82, "refractive_index": 2.54, "principal_refractive_indices": [2.523, 2.523, 2.575], "birefringence": 0.051, "reflectance_below_the_gap": 0.189, "electronic_polarisability_Å3_per_formula_unit": 45.7, "static_permittivity_tensor": [[6.87, 0, 0], [0, 6.87, 0], [0, 0, 8.09]], "electronic_permittivity_tensor": [[6.37, 0, 0], [0, 6.37, 0], [0, 0, 6.63]], "born_charges_e": [{"site": "Pd", "mean": 0.15, "tensor": [[-0.25, 0, 0], [0, 0.44, -0.52], [0, -0.16, 0.27]]}, {"site": "P", "mean": 2.8, "tensor": [[1.56, 0, 0], [0, 1.56, 0], [0, 0, 5.28]]}, {"site": "S1", "mean": -1.28, "tensor": [[-0.45, 0, 0], [0, -0.45, 0], [0, 0, -2.95]]}, {"site": "S2", "mean": -0.58, "tensor": [[-0.22, -0.34, -0.36], [-0.34, -0.61, 0.21], [0.22, -0.13, -0.91]]}], "infrared_active_frequencies_cm-1": [80, 112, 127, 149, 239, 252, 286, 291, 313, 409, 487, 711], "permittivity_that_each_adds": [0.02, 0.01, 0.02, 0.0, 0.18, 0.12, 0.06, 0.11, 0.02, 0.0, 0.05, 0.24], "other_optical_frequencies_cm-1": [85, 100, 187, 193, 264, 267, 311, 314, 315, 412, 479, 717], "highest_polar_longitudinal_frequency_cm-1": 749}, "structure": {"cell": {"a": 6.882, "c": 7.242}, "sites": [["Pd", "3e", 0.5, 0, 0], ["P", "2d", "1/3", "2/3", 0.3333], ["S", "2d", "1/3", "2/3", 0.5972], ["S", "6i", 0.1794, 0.8206, 0.1872]], "relaxed_in": "r²SCAN+rVV10", "starting_structure": "a measured one from the Crystallography Open Database"}, "measured": ["The measured highest Raman-active phonon that isn't an LO mode is 720 cm⁻¹, by Raman scattering, on bulk crystals (Wu et al., ACS Applied Nano Materials, 2021).", "A measured frequency includes anharmonicity, which a harmonic one leaves out, and a mode that the measurement doesn't see can lie higher."], "ground_state": {"method": "r²SCAN+rVV10", "program": "dft", "energy_above_hull_meV_per_atom": 0, "magnetic_order": "none"}, "notes_on_the_results": {"notes": ["Of the 0.82 that the ions add to the mean permittivity, 0.24 comes from the vibration at 711 cm⁻¹ (kinetic energy 59% P and 41% S), 0.18 from that at 239 cm⁻¹ (51% S, 34% P and 15% Pd) and 0.12 from that at 252 cm⁻¹ (55% S, 26% P and 19% Pd). The polar vibrations' mean frequency, weighted by what each adds and taken over inverse squares, is 296 cm⁻¹. That leaves out those under 127 cm⁻¹, which together add only 0.03.", "The lowest optical vibration's kinetic energy is 58% S and 39% Pd, and the highest one's 60% P and 40% S.", "The structure's symmetry forbids piezoelectricity."]}, "run_times": {"this_property": ["r²SCAN+rVV10 finite-difference Γ-point phonons with their ground state (13 atoms, 4×4×4 k-mesh): 2.0 min on 16 vCPUs (AMD EPYC).", "r²SCAN DFPT permittivity and Born charges with their ground state (13 atoms, 4×4×4 k-mesh, 4×4×4 k-mesh for the field's response in a reduced basis): 88 s on 16 vCPUs (AMD EPYC).", "Together these used 56 vCPU-minutes."]}}